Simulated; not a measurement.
{"formula": "YCo2Al5", "space_group": "Immm", "property": "optical response and colour of a metal", "method": {"name": "r²SCAN", "program": "dft", "known_error": "In our tests on 21 metals, its reflectance near 633 nm missed the measured one by 4 percentage points in the median, but by 19 to 28 in copper, TiN and AuAl₂, and in an earlier test by 38 in VN."}, "notes": ["The spectrum is that of independent particles, without local fields or spin–orbit coupling. The free electrons' damping isn't calculated, but taken as 0.1 eV. The transitions between bands are smeared by 0.1 eV, and their lifetimes, which would smooth peaks and dips, are left out.", "A reflectance is a flat surface's at normal incidence, and the colour is that of its mirror reflection in daylight. They and ε are means over polarisations. The film is free-standing and has that mean ε, and the sunlight is AM1.5G. The sphere is far smaller than the wavelength, and a value for a range is a mean over photon energy.", "The lowest plasmon is taken as the first energy at which ε₁ rises through zero with an ε₂ under 2, or under 5 if that zero is sharp. The strongest peak of energy loss can lie far higher. Over 8 eV ε₁ often grazes zero, so the plasmon can be many eV wide, and another zero could have counted. Its energy hasn't been tested against measurement.", "The remaining notes are on the crystal's structure and ground state.", "r²SCAN puts the magnetic metals Cr, Fe and Co too low in energy beside many of their compounds, so one that has been made can seem unstable, most of all where that element is among its competing phases."], "structure": {"cell": {"a": 3.895, "b": 7.009, "c": 9.435}, "sites": [["Y", "2a", 0, 0, 0], ["Co", "4j", 0.5, 0, 0.26], ["Al", "2d", 0.5, 0, 0.5], ["Al", "8l", 0, 0.1896, 0.3384]], "relaxed_in": "r²SCAN", "starting_structure": "a calculated one from the Alexandria database"}, "values": {"unscreened_plasma_energy_of_free_electrons_eV": 4.28, "least_unscreened_plasma_energy_over_polarisations_eV": 3.63, "polarisation_of_plasmon_and_onset": "along a", "lowest_plasmon_eV": 16.07, "interband_onset_eV": null, "reflectance_percent": {"450 nm": 49, "550 nm": 51, "633 nm": 51, "650 nm": 51}, "permittivity_at_633_nm": {"ε1": 2.2, "ε2": 19}, "interband_ε2": {"0.5 eV": 56, "0.75 eV": 46, "1 eV": 30, "1.25 eV": 22, "1.5 eV": 18, "2 eV": 19, "3 eV": 16, "5 eV": 9.7}, "colour_CIELAB": {"L*": 77, "a*": 0, "b*": 2, "C*": 2}, "sunlight_absorbed_by_an_opaque_piece_percent": 43, "daylight_through_a_10_nm_film_percent": 25, "width_of_hyperbolic_range_eV": 0.0, "absorption_of_a_small_sphere_in_water_um2_per_um3": {"400 to 700 nm": 14, "700 to 1350 nm": 6.6}, "mean_interband_ε2_from_800_to_2500_nm": 33}, "ground_state": {"method": "r²SCAN", "program": "dft", "energy_above_hull_meV_per_atom": 96, "magnetic_order": "none"}, "notes_on_the_results": {"notes": ["The free electrons' plasma energy is 4.28 eV (4.8 along a, 3.6 along b and 4.3 along c). The plasmon is given for light polarised along a, where the crystal conducts best. That polarisation's ε₁ first rises through zero at 1.63 eV, but with an ε₂ of 17 that is too damped to count as a plasmon. The lowest zero that is sharp, or has little loss, is the plasmon at 16.07 eV.", "For light polarised along a, the ε₂ of the transitions between bands is already over 1 at 0.3 eV, the lowest energy that is looked at, so no onset is given. A clear window, in which it stays under 1 just above the plasmon, is looked for only where the plasmon lies under 5 eV.", "At 633 nm, depending on the polarisation, it reflects 50% along a, 53% along b and 51% along c, a contrast of 3 points.", "The absorption of a small sphere of it in water has no strong, clear peak between 0.5 and 5 eV, but rises to 54 μm² per μm³ by 5 eV. The sphere's plasmon needs ε₁ near −3.5 and a small ε₂.", "From 2.07 eV to 3.20 eV, ε₁ is negative for one polarisation and positive for another, and that is the widest of several such stretches. But to count as hyperbolic it has to be larger in size than ε₂ in both, and no such range is 0.05 eV wide. Within that stretch it comes nearest at 2.69 eV, where ε is 2.2 + 17i along a, −2.6 + 15i along b and 2.5 + 15i along c."]}, "run_times": {"this_property": ["r²SCAN single point with independent-particle optics (8 atoms, 540 k-points, 270-point k-mesh for the optics, 87 bands, k·p interpolation between the k-points): 42 s on 4 vCPUs (AMD EPYC)."]}}